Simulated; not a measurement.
{"material": "NbAl₃ on SiGe(001)", "family": "metallic compounds on silicon and germanium", "design": {"semiconductor": "SiGe", "face": "(001)", "contact": "NbAl3"}, "name": "NbAl₃ on SiGe(001)", "semiconductor": "SiGe", "semiconductor_face": "(001)", "contact": "NbAl3", "contact_structure": "D0₂₂", "contact_space_group": "I4/mmm", "spin": "none, so any magnetic order is left out", "terminating_element": null, "segregated_element": null, "method": "Periodic cells of alternating semiconductor and contact, each with two interfaces and its own orientation of the contact, which takes the strain. The learned potential PET-MAD chose each cell's endings and arrangement. Our DFT code then relaxed all but the semiconductor's middle in r²SCAN (PAW, 480 eV). A barrier joins r²SCAN's Fermi level to the bulk's HSE06 band edges through the electrostatic potential in that middle, with spin–orbit coupling in the valence edge. It and the interface energy are means of the cell's two interfaces. The interface energy is against the bulk semiconductor and the strained contact, whose strain energy is the learned potential's, at the chemical potentials given, which are in the middle of any range that is left free, and against the pure element for any added atoms. That with no reservoir has each cell at the potentials that favour it least, of those that the two crystals allow. A relaxation has settled once its forces are under 0.12 eV/Å and the next step promises under 0.03 eV, or once they are under 0.35 eV/Å and two steps have gained under 0.03 eV.", "check_against_measurements": {"summary": "This method failed its comparison with measurements on such contacts. Against published barriers of 12 compound contacts on Si and Ge, half of them sputtered nitrides and most with one reading, it was 0.30 eV off (root mean square). The difference between two contacts was 0.36 eV off, which is worse than the 0.26 eV of predicting none, and had the right sign in only 7 of 18 pairs that differ by 0.2 eV or more. Three of the nitrides, including the worst miss, had an amorphous layer at the interface, which the calculation lacks, but it fails without them too. SiGe and interface energies are unchecked. So these values are this method's, and aren't known to be a real contact's.", "properties": {}}, "notes": ["with one cell, the barrier is that of the arrangement found, and another search could give a different one", "every interface is clean and at 0 K; the search lets the outer 3 to 4 Å of each crystal mix, which for a reactive metal can take up most or all of the contact, as that may be only 11 Å thick", "the search is short and can miss the lowest arrangement, and the barriers have no image lowering or band bending", "the k-mesh is shifted to leave out the zone's centre, so states at a band's very edge aren't sampled; a negative barrier means that the Fermi level lies in the band, and its size is rough", "VASP supplied the band edges' small steps from the k-mesh to the true extrema, and the spin–orbit shift", "SiGe is an ordered crystal, which stands for the alloy with equal parts"], "electron_barrier_eV": 0.45, "hole_barrier_eV": 0.58, "hse06_band_gap_eV": 1.03, "interface_energy_J_per_m2": 1.22, "interface_energy_with_no_reservoir_J_per_m2": 1.57, "values_are": "means over the cells", "cells_without_a_result": 0, "barrier_standard_error_eV": 0.14, "barrier_standard_error_is": "from the 0.14 eV by which such a contact's cells usually scatter", "chemical_potentials_against_the_elements_eV": {"Si": 0.01, "Ge": 0.01, "Nb": -0.98, "Al": -0.32}, "cells": [{"contact_face": "(001)", "contact_strains_percent": [2.3, 2.3], "area_angstrom2": 61.5, "formula": "Al44Ge36Nb12Si32", "electron_barrier_eV": 0.45, "hole_barrier_eV": 0.58, "interface_energy_J_per_m2": 1.22, "k_mesh": [4, 4, 1], "largest_force_eV_per_angstrom": 0.08, "relaxation_settled": true, "thickest_mixed_layer_angstrom": 0.0, "contact_atoms": 56, "contact_atoms_over_3.6_angstrom_from_the_semiconductors": 40, "structure_from_the_learned_potential": {"lattice_angstrom": [[7.841, 0.0, 0.0], [0.0, 7.841, 0.0], [-3.925, -3.935, 38.433]], "species": ["Al", "Al", "Al", "Al", "Nb", "Nb", "Nb", "Nb", "Al", "Al", "Al", "Al", "Al", "Al", "Al", "Al", "Ge", "Ge", "Ge", "Ge", "Si", "Si", "Si", "Si", "Ge", "Ge", "Ge", "Ge", "Si", "Si", "Si", "Si", "Ge", "Ge", "Ge", "Ge", "Si", "Si", "Si", "Si", "Ge", "Ge", "Ge", "Ge", "Si", "Si", "Si", "Si", "Ge", "Ge", "Ge", "Ge", "Si", "Si", "Si", "Si", "Ge", "Ge", "Ge", "Ge", "Si", "Si", "Si", "Si", "Ge", "Ge", "Ge", "Ge", "Si", "Si", "Si", "Si", "Ge", "Ge", "Ge", "Ge", "Si", "Si", "Si", "Si", "Ge", "Ge", "Ge", "Ge", "Al", "Al", "Al", "Al", "Al", "Al", "Al", "Al", "Nb", "Nb", "Nb", "Nb", "Al", "Al", "Al", "Al", "Al", "Al", "Al", "Al", "Al", "Al", "Al", "Al", "Nb", "Nb", "Nb", "Nb", "Al", "Al", "Al", "Al", "Al", "Al", "Al", "Al", "Al", "Al", "Al", "Al"], "cartesian_positions_angstrom": [[7.842, 1.966, -14.374], [3.921, 1.966, -14.374], [3.921, 5.887, -14.374], [7.842, 5.887, -14.374], [5.882, 3.926, -14.218], [5.882, 7.847, -14.218], [1.962, 7.847, -14.218], [1.962, 3.926, -14.218], [5.879, 5.887, -12.353], [1.958, 1.966, -12.353], [5.879, 1.966, -12.353], [1.958, 5.887, -12.353], [7.842, 3.925, -12.156], [7.842, 7.845, -12.156], [3.921, 7.845, -12.156], [3.921, 3.925, -12.156], [7.842, 5.883, -10.459], [3.922, 1.962, -10.459], [7.842, 1.962, -10.46], [3.921, 5.883, -10.459], [1.961, 5.885, -9.025], [5.882, 1.964, -9.025], [5.882, 5.885, -9.025], [1.961, 1.964, -9.025], [1.962, 7.844, -7.633], [5.882, 7.844, -7.633], [1.962, 3.924, -7.633], [5.882, 3.924, -7.633], [3.921, 3.922, -6.244], [3.921, 0.002, -6.244], [0.0, 3.922, -6.244], [0.0, 0.001, -6.244], [3.921, 5.881, -4.852], [3.921, 1.96, -4.852], [0.0, 5.881, -4.852], [0.0, 1.96, -4.852], [5.881, 1.96, -3.465], [5.881, 5.881, -3.465], [1.96, 1.96, -3.465], [1.96, 5.881, -3.465], [5.881, 3.921, -2.079], [5.881, 0.0, -2.079], [1.96, 3.921, -2.079], [1.96, 0.0, -2.079], [0.0, 0.0, -0.693], [0.0, 3.921, -0.693], [3.921, 0.0, -0.693], [3.921, 3.921, -0.693], [0.0, 1.96, 0.693], [0.0, 5.881, 0.693], [3.921, 1.96, 0.693], [3.921, 5.881, 0.693], [1.96, 5.881, 2.079], [1.96, 1.96, 2.079], [5.881, 5.881, 2.079], [5.881, 1.96, 2.079], [1.96, 0.0, 3.465], [1.96, 3.921, 3.465], [5.881, 0.0, 3.465], [5.881, 3.921, 3.465], [3.921, 3.921, 4.852], [3.921, 0.0, 4.852], [7.841, 3.921, 4.852], [7.841, 0.0, 4.852], [3.92, 5.88, 6.243], [3.92, 1.959, 6.243], [7.841, 5.88, 6.241], [7.841, 1.959, 6.241], [5.881, 1.956, 7.635], [1.958, 5.877, 7.635], [5.881, 5.877, 7.636], [1.958, 1.956, 7.635], [5.88, 7.836, 9.022], [5.88, 3.915, 9.022], [1.962, 7.836, 9.022], [1.962, 3.915, 9.022], [-0.0, 7.833, 10.415], [3.92, 3.913, 10.416], [-0.0, 3.913, 10.415], [3.92, 7.833, 10.416], [-0.001, 1.952, 11.848], [3.92, 5.872, 11.849], [-0.001, 5.872, 11.848], [3.92, 1.952, 11.849], [5.878, 5.871, 13.547], [5.878, 1.95, 13.547], [1.958, 1.95, 13.547], [1.958, 5.871, 13.547], [3.918, 7.832, 13.747], [-0.002, 7.832, 13.747], [3.918, 3.911, 13.747], [-0.002, 3.911, 13.747], [1.96, 7.833, 15.613], [5.88, 7.833, 15.613], [5.88, 3.913, 15.613], [1.96, 3.913, 15.613], [-0.0, 5.871, 15.764], [-0.0, 1.951, 15.764], [3.92, 1.951, 15.764], [3.92, 5.871, 15.764], [3.919, 7.834, 17.811], [3.919, 3.914, 17.811], [-0.001, 7.834, 17.811], [-0.001, 3.914, 17.811], [1.958, 5.873, 17.806], [1.958, 1.952, 17.806], [5.878, 5.873, 17.806], [5.878, 1.952, 17.806], [-0.002, 1.954, 19.914], [-0.002, 5.874, 19.914], [3.919, 1.954, 19.914], [3.919, 5.874, 19.914], [1.959, 7.834, 19.913], [1.959, 3.913, 19.913], [5.879, 7.834, 19.913], [5.879, 3.913, 19.913], [1.958, 1.953, 22.013], [1.958, 5.873, 22.013], [5.878, 1.953, 22.013], [5.878, 5.873, 22.013], [-0.004, 7.832, 22.017], [-0.004, 3.911, 22.017], [3.917, 7.832, 22.017], [3.917, 3.911, 22.017]]}, "structure_relaxed_in_r2scan": {"lattice_angstrom": [[7.841, 0.0, 0.0], [0.0, 7.841, 0.0], [-3.92, -3.927, 38.589]], "species": ["Al", "Al", "Al", "Al", "Nb", "Nb", "Nb", "Nb", "Al", "Al", "Al", "Al", "Al", "Al", "Al", "Al", "Ge", "Ge", "Ge", "Ge", "Si", "Si", "Si", "Si", "Ge", "Ge", "Ge", "Ge", "Si", "Si", "Si", "Si", "Ge", "Ge", "Ge", "Ge", "Si", "Si", "Si", "Si", "Ge", "Ge", "Ge", "Ge", "Si", "Si", "Si", "Si", "Ge", "Ge", "Ge", "Ge", "Si", "Si", "Si", "Si", "Ge", "Ge", "Ge", "Ge", "Si", "Si", "Si", "Si", "Ge", "Ge", "Ge", "Ge", "Si", "Si", "Si", "Si", "Ge", "Ge", "Ge", "Ge", "Si", "Si", "Si", "Si", "Ge", "Ge", "Ge", "Ge", "Al", "Al", "Al", "Al", "Al", "Al", "Al", "Al", "Nb", "Nb", "Nb", "Nb", "Al", "Al", "Al", "Al", "Al", "Al", "Al", "Al", "Al", "Al", "Al", "Al", "Nb", "Nb", "Nb", "Nb", "Al", "Al", "Al", "Al", "Al", "Al", "Al", "Al", "Al", "Al", "Al", "Al"], "cartesian_positions_angstrom": [[7.839, 1.962, -14.421], [3.918, 1.962, -14.421], [3.918, 5.883, -14.421], [7.839, 5.883, -14.421], [5.878, 3.923, -14.326], [5.878, 7.843, -14.326], [1.958, 7.843, -14.326], [1.958, 3.923, -14.326], [5.879, 5.883, -12.386], [1.958, 1.963, -12.386], [5.879, 1.963, -12.386], [1.958, 5.883, -12.386], [7.84, 3.923, -12.18], [7.84, 7.844, -12.18], [3.919, 7.844, -12.18], [3.919, 3.923, -12.18], [7.841, 5.883, -10.502], [3.92, 1.962, -10.502], [7.841, 1.962, -10.502], [3.92, 5.883, -10.502], [1.96, 5.882, -9.016], [5.881, 1.961, -9.016], [5.881, 5.882, -9.016], [1.96, 1.961, -9.016], [1.961, 7.842, -7.627], [5.882, 7.842, -7.627], [1.961, 3.921, -7.627], [5.882, 3.921, -7.627], [3.921, 3.92, -6.245], [3.921, -0.0, -6.245], [0.001, 3.92, -6.245], [0.001, -0.0, -6.245], [3.921, 5.881, -4.852], [3.921, 1.96, -4.852], [0.0, 5.881, -4.852], [0.0, 1.96, -4.852], [5.881, 1.96, -3.465], [5.881, 5.881, -3.465], [1.96, 1.96, -3.465], [1.96, 5.881, -3.465], [5.881, 3.921, -2.079], [5.881, 0.0, -2.079], [1.96, 3.921, -2.079], [1.96, 0.0, -2.079], [0.0, 0.0, -0.693], [0.0, 3.921, -0.693], [3.921, 0.0, -0.693], [3.921, 3.921, -0.693], [0.0, 1.96, 0.693], [0.0, 5.881, 0.693], [3.921, 1.96, 0.693], [3.921, 5.881, 0.693], [1.96, 5.881, 2.079], [1.96, 1.96, 2.079], [5.881, 5.881, 2.079], [5.881, 1.96, 2.079], [1.96, 0.0, 3.465], [1.96, 3.921, 3.465], [5.881, 0.0, 3.465], [5.881, 3.921, 3.465], [3.921, 3.921, 4.852], [3.921, 0.0, 4.852], [7.841, 3.921, 4.852], [7.841, 0.0, 4.852], [3.92, 5.88, 6.238], [3.92, 1.96, 6.238], [7.841, 5.88, 6.238], [7.841, 1.96, 6.238], [5.88, 1.958, 7.626], [1.96, 5.879, 7.626], [5.88, 5.879, 7.626], [1.96, 1.958, 7.626], [5.88, 7.839, 9.004], [5.88, 3.918, 9.005], [1.959, 7.839, 9.004], [1.959, 3.918, 9.005], [-0.001, 7.838, 10.389], [3.919, 3.917, 10.388], [-0.001, 3.917, 10.389], [3.919, 7.838, 10.388], [-0.003, 1.957, 11.871], [3.918, 5.877, 11.871], [-0.003, 5.877, 11.871], [3.918, 1.957, 11.871], [5.878, 5.877, 13.545], [5.878, 1.957, 13.545], [1.958, 1.957, 13.545], [1.958, 5.877, 13.545], [3.918, 7.837, 13.751], [-0.002, 7.837, 13.751], [3.918, 3.917, 13.751], [-0.002, 3.917, 13.751], [1.958, 7.838, 15.688], [5.878, 7.838, 15.688], [5.878, 3.917, 15.688], [1.958, 3.917, 15.688], [-0.002, 5.877, 15.784], [-0.002, 1.956, 15.784], [3.918, 1.956, 15.784], [3.918, 5.877, 15.784], [3.918, 7.837, 17.847], [3.918, 3.916, 17.847], [-0.002, 7.837, 17.847], [-0.002, 3.916, 17.847], [1.958, 5.877, 17.858], [1.958, 1.956, 17.858], [5.878, 5.877, 17.858], [5.878, 1.956, 17.858], [-0.002, 1.956, 19.974], [-0.002, 5.877, 19.974], [3.918, 1.956, 19.974], [3.918, 5.877, 19.974], [1.958, 7.837, 19.973], [1.958, 3.916, 19.973], [5.878, 7.837, 19.973], [5.878, 3.916, 19.973], [1.958, 1.956, 22.102], [1.958, 5.877, 22.102], [5.879, 1.956, 22.102], [5.879, 5.877, 22.102], [-0.002, 7.837, 22.091], [-0.002, 3.916, 22.091], [3.918, 7.837, 22.091], [3.918, 3.916, 22.091]]}}], "notes_on_the_results": {"notes": ["the search could add or remove atoms at the chemical potentials given, as if from a reservoir, and the interface energy includes what that gained; had the two crystals been their only source, with pure elements left over, the same cells would give 1.57 J/m², or less if those elements reacted in turn"]}, "run_times": ["structure search with the learned potential PET-MAD, 2 runs (124 to 155 atoms): 533 to 549 s each on 16 vCPUs (AMD EPYC, Intel Xeon).", "r²SCAN relaxation in our DFT code (124 atoms): 67 s on 16 vCPUs (AMD EPYC).", "r²SCAN single point in our DFT code (124 atoms): 313 s on 16 vCPUs (AMD EPYC)."]}